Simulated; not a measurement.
{"formula": "In3ZrCl7", "space_group": "Cm", "property": "Bader charges", "method": {"name": "r²SCAN+rVV10, with Bader's analysis of the density", "program": "our DFT code", "known_error": "In our tests on over 100 crystals, our DFT code's and VASP's mean charges of an element differed by 0.01 e in the median, and by about 0.3 e at most, in perchlorates, where our DFT code's match a calculation with all the electrons."}, "notes": ["A Bader charge is not an oxidation state: in a salt it's usually smaller, and in an alloy it also counts how the atoms share the space.", "Our own script averages the atoms' charges, and gives any maximum of the density on a bond between two like atoms of a non-metal or metalloid to those atoms.", "The remaining notes are on the crystal's structure and ground state.", "The gap of a halide in r²SCAN+rVV10 is typically 25 to 35% too narrow, by our tests."], "values": {"mean_charges_e": {"In": 0.82, "Zr": 2.43, "Cl": -0.7}, "mean_basin_volumes_Å3": {"In": 30.8, "Zr": 11.8, "Cl": 31.8}}, "structure": {"cell": {"a": 10.881, "b": 8.954, "c": 8.352, "beta": 124.18}, "sites": [["In", "2a", 0, 0, 0], ["In", "4b", -0.0003, 0.2936, 0.4436], ["Zr", "2a", 0.4941, 0, 0.9472], ["Cl", "2a", 0.0055, 0, 0.3554], ["Cl", "2a", 0.3128, 0, 0.0363], ["Cl", "2a", 0.6748, 0, 0.859], ["Cl", "4b", 0.1426, 0.3076, 0.204], ["Cl", "4b", 0.3573, 0.2025, 0.7122]], "relaxed_in": "r²SCAN+rVV10", "starting_structure": "a calculated one from the Alexandria database"}, "ground_state": {"method": "r²SCAN+rVV10", "program": "our DFT code", "energy_above_hull_meV_per_atom": 43, "magnetic_order": "none"}, "notes_on_the_results": {"notes": ["The basins leave out 3% of the cell, where the density is under 0.001 electrons per bohr³."]}, "run_times": {"this_property": ["Our DFT code, r²SCAN+rVV10 single point with Bader charges (11 atoms, 120 k-points): 21 s on 16 vCPUs (Intel Xeon)."]}}